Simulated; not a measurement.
{"formula": "C10H18CdO9", "space_group": "C2/c", "property": "effective masses", "method": {"name": "r²SCAN+rVV10 without spin–orbit coupling or phonons, as the bare bands' conductivity masses, averaged over each edge's carriers at 300 K", "program": "The DFT code and BoltzTraP2 26.3.1", "known_error": "We have no test on bands as narrow as its holes', whose masses depend strongly on the functional, and whose real carriers often hop as small polarons, while in our tests the electrons' masses of 12 semiconductors were 8% off HSE06's."}, "notes": ["A carrier's mass is the harmonic mean over directions.", "The distance to the next band is the least at one k-point, among the states within 0.1 eV of the edge.", "Values are capped at 50 mₑ. A heavier mass is only rough, and the interpolation's noise can make it far too light.", "Coordinates of k are in the reciprocal axes of the conventional cell.", "The remaining notes are on the crystal's structure and ground state.", "The gap in r²SCAN+rVV10 is typically 20 to 30% too narrow, by our tests."], "structure": {"cell": {"a": 7.432, "b": 8.091, "c": 22.542, "beta": 97.66}, "sites": [["Cd", "4e", 0, 0.2146, 0.25], ["H", "8f", 0.08, 0.4316, 0.7301], ["H", "8f", 0.0838, 0.2858, 0.0318], ["H", "8f", 0.1484, 0.2389, 0.5545], ["H", "8f", 0.1322, 0.3489, 0.9045], ["H", "8f", 0.1531, 0.4417, 0.3834], ["H", "8f", 0.1658, 0.1893, 0.6867], ["H", "8f", 0.1603, 0.0022, 0.417], ["H", "8f", 0.2124, 0.4113, 0.122], ["H", "8f", 0.2238, 0.3576, 0.6545], ["C", "8f", 0.0479, 0.1601, 0.0181], ["C", "8f", 0.0837, 0.1333, 0.5309], ["C", "8f", 0.1337, 0.0267, 0.0496], ["C", "8f", 0.1728, 0.1089, 0.1557], ["C", "8f", 0.2285, 0.4449, 0.8958], ["O", "4e", 0, 0.4968, 0.25], ["O", "8f", 0.0962, 0.002, 0.1846], ["O", "8f", 0.1613, 0.2611, 0.1672], ["O", "8f", 0.2227, 0.4891, 0.597], ["O", "8f", 0.2189, 0.3021, 0.6935]], "relaxed_in": "r²SCAN+rVV10", "starting_structure": "a measured one from the Crystallography Open Database"}, "values": {"electron_mass_mₑ": 2.6, "electron_masses_by_direction_mₑ": {"along b": 1.6, "along a": 2.1, "normal to the ab plane": 14}, "electron_density_of_states_mass_mₑ": 2.6, "effective_density_of_conduction_states_at_300_K_per_cm3": 1e+20, "conduction_bottom_at": "zone-boundary point k = (0, 1, 0)", "distance_to_the_next_conduction_band_eV": 0.0, "hole_mass_mₑ": 8.8, "hole_masses_by_direction_mₑ": {"along a": 5.7, "along b": 6.3, "normal to the ab plane": "over 50"}, "hole_density_of_states_mass_mₑ": 8.5, "effective_density_of_valence_states_at_300_K_per_cm3": 6.3e+20, "valence_top_at": "zone-boundary point k = (0.5, 0.5, 0)", "distance_to_the_next_valence_band_eV": 0.0}, "ground_state": {"method": "r²SCAN+rVV10", "program": "dft", "energy_above_hull_meV_per_atom": 82, "magnetic_order": "none"}, "notes_on_the_results": {"notes": ["Holes, whose edge lies at the zone-boundary point k = (0.5, 0.5, 0): 5.74 mₑ along a, 6.31 along b and 120 normal to the ab plane, with a harmonic mean of 8.80. Their density-of-states mass, with all bands and valleys, is 8.54 mₑ. At the edge's own wavevector, the next band lies 0.18 eV lower. Among the states within 0.1 eV of the edge, that vertical distance falls to zero.", "The remaining notes are on the crystal's structure and ground state.", "Its volume ends 6% smaller than in the measured structure from which it began. The calculation leaves out thermal and zero-point expansion."]}, "run_times": {"this_property": ["r²SCAN+rVV10 single point with band energies, 6 runs (76 atoms, 15 k-points): from 8 s (bands at 1 k-point) to 1.9 min (bands at 320 k-points) on 16 vCPUs (AMD EPYC), summing to 5.8 min.", "BoltzTraP2, band interpolation and Boltzmann transport (76 atoms, 8 bands, 215 irreducible k-points): 3 s on 4 vCPUs (AMD EPYC).", "Together these used 94 vCPU-minutes."]}}